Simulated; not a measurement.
{"title": "A matched pair for the selective deposition of Mo: MoO₂Cl₂, with aniline as the inhibitor, on Cu(100) and on HfO₂", "precursor": "MoO₂Cl₂ [dichlorodioxomolybdenum]", "inhibitor": "aniline", "co-reactant": "H₂ [hydrogen]", "series": ["Selective deposition: MoO₂Cl₂ [dichlorodioxomolybdenum], after aniline, on two surfaces. The first is each member in turn, and the second is amorphous HfO₂ with 6.7 OH per nm²"], "method": "Plane-wave PAW DFT, on periodic slabs. Learned potentials quenched any glass and proposed the poses and paths, and r²SCAN+rVV10 refined the lowest, so it gives the structures, bond lengths and charges. The other functionals' energies are single points on those structures, with hybrids only where the slab has a gap. A lower pose or path may exist, and only a few sorts of first reaction were searched. On a layer those were up to three sorts at what is left of the surface, and one attack on the inhibitor.", "known_errors": "Such calculations failed our test of whether they predict a measured selectivity. A kinetic rule, which we fixed beforehand, turned their energies into a call of growth on one surface, on the other, or with no selectivity. It was right for 22 of 50 published cases (44%), where always saying “no selectivity” is right for 25. Of the 25 selective cases it got 6 and had 3 backwards, and it called 9 of the other 25 selective. Where all the functionals agreed it was right for 19 of 38. On 24 further cases it got 11, as does that same guess. This tests the slabs, the energies and that rule together, and says nothing of any one energy's accuracy. The simpler comparisons of rates that are given here weren't tested themselves, and neither they nor the methods' agreement should be read as a forecast of whether or where a film grows. Each surface is one small, ideal patch, which is taken to stay as it is. A rate is that of the most reactive site that was found, however scarce, so a face with few such sites can seem as reactive as one with many. Steps, grain boundaries, dirt, later reactions, the precursor's decomposition in the gas and the growth of nuclei are left out, so a ratio of first steps' rates isn't a film's selectivity. This method's transition states missed our check against measurements: r²SCAN+rVV10 put 18 of 19, mostly of small molecules on silicon and metals, lower against the gas than experiments do, and was off by 0.38 eV on average (76% of their mean size, or 3.7 decades in a rate at 250 °C), and rev-vdW-DF2 by 0.30 eV (59%). A second check judged r²SCAN+rVV10's mean errors by pass marks that we fixed beforehand. Its measurements are mostly of small molecules, and its desorptions mostly of weakly bound ones, near 200 K. The 55 free-energy barriers to desorption from metals were 22% off, mostly too high, which passes, but is no better than guessing one value for all (rev-vdW-DF2 was 30% off, mostly too low, and misses). Without Au and Ag r²SCAN+rVV10's error is 32%, which would miss. The 31 on bare oxides and graphite were 18% off, which passes (rev-vdW-DF2 was 29% off, and misses). The 20 prefactors of desorption were 1.5 decades off, mostly too high, which only just passes, but is no better than guessing one value for all. The 16 free-energy barriers to a first reaction on metals were 26% off, mostly too low, which misses (rev-vdW-DF2 was 26% off, mostly too low, and misses). The 14 free-energy barriers to a layer's decomposition on metals were 51% off, mostly too high, which misses, and is no better than guessing one value for all (rev-vdW-DF2 was 50% off, and misses). The worst was four times too high, in a perfect layer that left its fragments no free site, and 3 more layers gave no value. The 10 chances that a precursor reacts at a collision were 4.2 decades off, too high in 8, which misses, and is no better than guessing one value for all (rev-vdW-DF2 was 4.0 decades off, too high in 8, and misses). About half of those references are our estimates from the dose that saturates a face, whereas the calculation is for its best site. The 12 chances that H₂ or CH₄ reacts at a collision with a metal were 1.6 decades off, too high in 12, which passes (rev-vdW-DF2 was 1.0 decades off, too high in 10, and passes). The 43 full layers' densities were 27% off, which misses. On metals the outcome was right for 42 of 43 molecules that react on heating, and 18 of 27 that leave whole, which misses. Another 5 of its slowest cases hadn't ended. No rate was checked for a precursor of Mo, Ru or Hf, on a native oxide, or for any precursor on a layer.", "definitions": "Energies are electronic ones, in eV, with no zero-point term. A binding energy, a top and a reaction energy count from the surface and the molecule apart, and are negative where they lie lower. A reaction's top is its highest saddle, or what stands in for one, and its products may lie higher still. Its barrier is that top above the whole molecule's bound state, as it's given. No barrier was searched between that state and the gas or a path's start, so the desorption barrier is taken as the binding's size. A reaction's values are those of the site where its path was followed, and its product may lie lower at another. A table of the fastest reaction's rates takes each method's own fastest at each temperature. But on a layer each reaction's way in from the gas was followed too, and gives the top where it's the harder step. A layer's loss counts from the intact layer, with any co-reactant apart. It's that of one of the better-held molecules, so a weaker one may go sooner, and the last ones later. A method that has no value for it is given r²SCAN+rVV10's in the fates. Those and the uptakes are a freshly dosed layer's, before any co-reactant. A star marks what is bound to the surface, and ·H a molecule or ligand that has taken up a hydrogen.", "rates": {"about": "Rates are by transition-state theory, from each named method's energies on r²SCAN+rVV10's structures, with a value for each temperature. The spread is the range of the methods' logarithms. rev-vdW-DF2 and optB88-vdW are close kin, so their agreement shows little. Gases are ideal, with their translation, rigid rotation, symmetry number and spin. Calculated vibrations are r²SCAN+rVV10's harmonic ones, of the whole molecule and of the surface's light atoms that it engages. A small imaginary one counts as real, and any under 50 cm⁻¹ is raised to that. Vibrations from the clean face are r²SCAN+rVV10's harmonic ones for the same sort of state without the inhibitor, so they leave out any entropy that crowding takes. Estimated vibrations come from a rule of ours, which turns a gas's rigid motions into soft vibrations and is fitted to calculated ones, so their prefactors are only typical ones. On 919 calculated states, most of them outside that fit, it misses the free energy's thermal part by 12% on average (about 13-fold in a rate at 280 °C), and by far more with bulky ligands, so it's shifted to match a like calculated state where there is one. Every site is taken to cover 0.2 nm², to match the calculated one, to ignore its neighbours and to trap each molecule that strikes it while it's empty. Desorption follows from that by detailed balance. “At once” marks a constant over kT/h, about 10¹³ s⁻¹, where this theory fails and no spread is given. A reaction's rate is how fast an unreacted site is converted for good, if that were its only reaction. A product can fall back until its by-product leaves, or until a further step uses it up, which is assumed to take a second. Only the time that a site spends unreacted is counted, so a rate can exceed that step's. A layer's group that leaves as a molecule counts as lost only once it's in the gas. An H atom that splits off an arriving molecule on a metal is assumed not to return. The rate includes the wait for a molecule, so it can't exceed the collisions, and methods that all reach that limit may still differ on the barrier. Tunnelling, other conformers and a weakly bound molecule's free gliding are left out, so the spread isn't the whole error. These are single steps on an ideal face, and not rates of growth.", "celsius": [250, 400, 550], "pressures_Pa": {"precursor": 10, "inhibitor": 100, "co-reactant": 100}}, "surfaces": {"Cu(100)": {"is": "bare Cu(100)", "work_function_eV": {"r²SCAN+rVV10": 4.66}}, "HfO₂": {"is": "amorphous HfO₂ with 6.7 OH per nm²", "note": "This is one patch of 1.2 nm² of one glass, whose sites differ from each other and from other patches'.", "slab's_band_edges_from_the_vacuum_eV": {"r²SCAN+rVV10": {"highest_filled": -5.69, "lowest_empty": -1.4}, "HSE06-D3(BJ)": {"highest_filled": -6.39, "lowest_empty": -1.07}}}}, "precursor_on_the_clean_surfaces": {"Cu(100)": {"cell": "1.01 nm², 64 atoms before the gas, 4×4 k-points and 540 eV", "whole_molecule": {"held_by": "4 bonds between its Mo and the face's Cu, 2 bonds between its Cl and the face's Cu and 3 bonds between its O and the face's Cu", "shortest_distances_Å": {"its Mo to the face's Cu": 2.55, "its Cl to the face's Cu": 2.33, "its O to the face's Cu": 2.0}, "its_most_stretched_bond": "Mo–Cl, by 17%", "bader_charge_of_the_bound_molecule_e": -0.98, "binding_energy_eV": {"r²SCAN+rVV10": -2.1, "rev-vdW-DF2": -1.4, "optB88-vdW": -1.45, "spread": "0.70 eV (33%)"}, "vibrations": "calculated", "desorption": {"log10_prefactor_per_second_at_400_C": 17.0, "log10_rate_constant_per_second": {"r²SCAN+rVV10": [-2.1, 2.2, 4.9], "rev-vdW-DF2": [4.7, 7.4, 9.1], "optB88-vdW": [4.2, 7.0, 8.8], "spread": [6.8, 5.2, 4.2]}}}, "fastest_reaction_by_r²SCAN+rVV10_at_400_C": {"equation": "MoO₂Cl₂ → MoO₂Cl* + Cl* (one of its paths)", "doubts": ["Its top is the highest structure on the lowest way through all that DFT's search calculated, and may be no true saddle.", "Some of these results are doubtful; see the notes after them."], "sort": "scission of its Mo–Cl bond", "lengths_at_its_top_Å": {"Mo–Cl, parting": 2.93}, "bader_charge_of_the_gas's_atoms_at_its_end_e": -1.08, "reaction_energy_eV": {"r²SCAN+rVV10": -2.4, "rev-vdW-DF2": -1.64, "optB88-vdW": -1.67, "spread": "0.76 eV (32%)"}, "vibrations": "calculated", "log10_prefactor_per_second_at_400_C": 12.7, "notes_on_the_results": {"doubts": ["An approximate top stands in for its transition state, so its rate is rough. By r²SCAN+rVV10 at 400 °C its product mostly falls back, so its rate rests on the assumed further step, and would be higher if that is quicker, as when its parts move apart on the metal or one of them desorbs.", "Its reaction energy is that of a lower form of the product, to which no way was calculated."]}}, "other_reactions": [{"equation": "MoO₂Cl₂ → MoO₂Cl* + Cl* (one of its paths)", "doubts": ["Its top is the highest structure on the lowest way through all that DFT's search calculated, and may be no true saddle.", "Some of these results are doubtful; see the notes after them."], "r²SCAN+rVV10": {"reaction_energy_eV": -2.4}, "notes_on_the_results": {"doubts": ["At 400 °C its product mostly falls back.", "Its reaction energy is that of a lower form of the product, to which no way was calculated."]}}]}, "HfO₂": {"cell": "1.19 nm², 105 atoms before the gas, 1×1 k-points and 540 eV", "doubts": ["Some of these results are doubtful; see the notes after them."], "whole_molecule": {"held_by": "2 bonds between its Mo and the face's O, 1 bond between its O and the face's Hf, 1 hydrogen bond between its Cl and the face's H and 1 hydrogen bond between its O and the face's H", "shortest_distances_Å": {"its Mo to the face's O": 2.07, "its O to the face's Hf": 2.21, "its Cl to the face's H": 2.14}, "its_most_stretched_bond": "Mo–Cl, by 9%", "bader_charge_of_the_bound_molecule_e": -0.22, "binding_energy_eV": {"r²SCAN+rVV10": -1.92, "rev-vdW-DF2": -1.5, "optB88-vdW": -1.7, "HSE06-D3(BJ)": -1.88, "ωB97M-V": -1.86, "spread": "0.42 eV (22%)"}, "vibrations": "calculated", "desorption": {"log10_prefactor_per_second_at_400_C": 18.1, "log10_rate_constant_per_second": {"r²SCAN+rVV10": [0.8, 4.7, 7.1], "rev-vdW-DF2": [4.8, 7.8, 9.7], "optB88-vdW": [3.0, 6.4, 8.5], "HSE06-D3(BJ)": [5.0, 7.4], "ωB97M-V": [1.4, 5.1, 7.5]}}}, "fastest_reaction_by_r²SCAN+rVV10_at_400_C": {"equation": "O–H* + MoO₂Cl₂ → O–MoO₂Cl* + HCl", "doubts": ["Some of these results are doubtful; see the notes after them."], "sort": "exchange of its Cl with the face's O–H", "lengths_at_its_top_Å": {"O–H, parting": 1.37, "H–Cl, forming": 1.44, "Mo–O, forming": 1.89}, "reaction_energy_with_the_by_product_in_the_gas_eV": {"r²SCAN+rVV10": -1.02, "rev-vdW-DF2": -0.77, "optB88-vdW": -0.89, "HSE06-D3(BJ)": -1.1, "ωB97M-V": -1.01, "spread": "0.33 eV (32%)"}, "the_same_with_the_product_settled_to_a_lower_form_which_the_rates_do_not_use_eV": {"r²SCAN+rVV10": -1.22, "rev-vdW-DF2": -0.93, "optB88-vdW": -1.05, "HSE06-D3(BJ)": -1.31, "ωB97M-V": -1.21, "spread": "0.38 eV (31%)"}, "desorption_barrier_of_the_by_product_eV": {"r²SCAN+rVV10": 0.36, "rev-vdW-DF2": 0.33, "optB88-vdW": 0.36, "HSE06-D3(BJ)": 0.38, "ωB97M-V": 0.28, "spread": "0.10 eV (28%)"}, "vibrations": "calculated", "log10_prefactor_per_second_at_400_C": 12.4, "notes_on_the_results": {"doubts": ["An approximate top stands in for its transition state, so its rate is rough.", "Its top is a saddle that a separate search of ours found, and wasn't converged again here."]}}, "other_reactions": [{"equation": "MoO₂Cl₂ → MoO₂Cl* + Cl*", "doubts": ["Some of these results are doubtful; see the notes after them."], "r²SCAN+rVV10": {"reaction_energy_eV": -1.87}, "notes_on_the_results": {"doubts": ["At 400 °C its product mostly falls back.", "One of its bonds parts where no saddle was located, so its saddle is that of another stage.", "Its saddle is very loose, or another motion's."]}}, {"equation": "O–H* + MoO₂Cl₂ → O–MoOCl₂(OH)*", "doubts": ["Some of these results are doubtful; see the notes after them."], "r²SCAN+rVV10": {"reaction_energy_eV": -1.96}, "notes_on_the_results": {"doubts": ["At 400 °C its product mostly falls back.", "Its reaction energy is that of a lower form of the product, to which no way was calculated."]}}], "notes_on_the_results": {"doubts": ["D3's coefficients for Mo switch near these structures, by a step of about 0.09 eV for each such atom, so HSE06-D3(BJ)'s values are less sure."]}}}, "inhibitor_on_the_clean_surfaces": {"Cu(100)": {"cell": "1.01 nm², 64 atoms before the gas, 4×4 k-points and 510 eV", "whole_molecule": {"held_by": "3 bonds between its C and the face's Cu and 1 bond between its N and the face's Cu", "shortest_distances_Å": {"its C to the face's Cu": 2.2, "its N to the face's Cu": 2.22}, "bader_charge_of_the_bound_molecule_e": -0.14, "binding_energy_eV": {"r²SCAN+rVV10": -1.43, "rev-vdW-DF2": -0.93, "optB88-vdW": -0.91, "spread": "0.52 eV (36%)"}, "vibrations": "calculated", "desorption": {"log10_prefactor_per_second_at_400_C": 17.4, "log10_rate_constant_per_second": {"r²SCAN+rVV10": [4.4, 7.4, 9.2], "rev-vdW-DF2": [9.2, 11.1, 12.2], "optB88-vdW": [9.5, 11.3, 12.4], "spread": [5.1, 3.9, 3.2]}}}, "fastest_reaction_by_r²SCAN+rVV10_at_400_C": {"equation": "aniline → NHPh* + H*, by N–H scission", "doubts": ["Some of these results are doubtful; see the notes after them."], "sort": "scission of its N–H bond", "lengths_at_its_top_Å": {"N–H, parting": 1.69}, "bader_charge_of_the_gas's_atoms_at_its_end_e": -0.92, "reaction_energy_eV": {"r²SCAN+rVV10": -1.32, "rev-vdW-DF2": -0.63, "optB88-vdW": -0.55, "spread": "0.77 eV (58%)"}, "vibrations": "calculated", "log10_prefactor_per_second_at_400_C": 13.0, "notes_on_the_results": {"doubts": ["By r²SCAN+rVV10 at 400 °C its H could return within a second, so its rate holds only if that H is carried off."]}}, "other_reactions": [{"equation": "aniline → C₆H₆N* + H*, by C–H scission", "r²SCAN+rVV10": {"reaction_energy_eV": -0.84}}]}, "HfO₂": {"cell": "1.19 nm², 105 atoms before the gas, 1×1 k-points and 540 eV", "whole_molecule": {"held_by": "1 bond between its N and the face's Hf and 1 hydrogen bond between its H and the face's O", "shortest_distances_Å": {"its N to the face's Hf": 2.45, "its H to the face's O": 1.93}, "bader_charge_of_the_bound_molecule_e": 0.05, "binding_energy_eV": {"r²SCAN+rVV10": -1.4, "rev-vdW-DF2": -1.18, "optB88-vdW": -1.42, "HSE06-D3(BJ)": -1.54, "ωB97M-V": -1.5, "spread": "0.36 eV (26%)"}, "vibrations": "calculated", "desorption": {"log10_prefactor_per_second_at_400_C": 18.1, "log10_rate_constant_per_second": {"r²SCAN+rVV10": [6.0, 8.7, 10.4], "rev-vdW-DF2": [8.1, 10.3, 11.7], "optB88-vdW": [5.8, 8.6, 10.3], "HSE06-D3(BJ)": [4.7, 7.7, 9.6], "ωB97M-V": [5.1, 8.0, 9.8], "spread": [3.4, 2.6, 2.1]}}}, "fastest_reaction_by_r²SCAN+rVV10_at_400_C": {"equation": "OH* + aniline → NHPh* + H₂O", "sort": "condensation of its N–H with the face's O–H group", "lengths_at_its_top_Å": {"N–H, parting": 1.44, "H–O, forming": 1.11, "Hf–N, forming": 2.28}, "reaction_energy_with_the_by_product_in_the_gas_eV": {"r²SCAN+rVV10": 0.28, "rev-vdW-DF2": 0.39, "optB88-vdW": 0.29, "HSE06-D3(BJ)": 0.1, "ωB97M-V": 0.25, "spread": "0.29 eV (104%)"}, "desorption_barrier_of_the_by_product_eV": {"r²SCAN+rVV10": 0.63, "rev-vdW-DF2": 0.58, "optB88-vdW": 0.65, "HSE06-D3(BJ)": 0.58, "ωB97M-V": 0.6, "spread": "0.07 eV (11%)"}, "vibrations": "calculated", "log10_prefactor_per_second_at_400_C": 13.3}, "other_reactions": [{"equation": "aniline → aniline*, which only swaps a proton with the face", "doubts": ["Some of these results are doubtful; see the notes after them."], "r²SCAN+rVV10": {"reaction_energy_eV": -1.37}, "notes_on_the_results": {"doubts": ["At 400 °C its product mostly falls back.", "Its saddle is very loose, or another motion's.", "Bonds other than its own changed too, and the energies include that.", "Its product is the whole molecule again, so its energy is no scission's, and its rate is only that of the swap."]}}]}}, "inhibitor_layers": {"Cu(100)": {"form": "a layer of C₆H₆N from aniline, held by N–Cu and C–Cu bonds (aniline → C₆H₆N* + ½ H₂)", "molecules_in_the_cell": 4, "molecules_per_nm2": 3.9, "height_Å": 5.8, "bonds_to_the_face": {"N–Cu": {"for_each_molecule": 2.0, "mean_Å": 2.01}, "C–Cu": {"for_each_molecule": 0.2, "mean_Å": 2.32}}, "share_of_the_face_hidden_from_above": 0.94, "widest_opening_from_above_Å": 1.2, "widest_opening_with_one_missing_Å": 2.9, "energy_of_adding_the_first_eV": {"r²SCAN+rVV10": -0.98, "rev-vdW-DF2": -0.5, "optB88-vdW": -0.54, "spread": "0.48 eV (49%)"}}, "HfO₂": {"form": "a layer of C₆H₆N from aniline, held by N–Hf bonds, in place of some of the face's OH (aniline + OH* → C₆H₆N* + H₂O)", "molecules_in_the_cell": 5, "molecules_per_nm2": 4.2, "height_Å": 4.2, "bonds_to_the_face": {"N–Hf": {"for_each_molecule": 1.6, "mean_Å": 2.26}}, "share_of_the_face_hidden_from_above": 0.95, "widest_opening_from_above_Å": 1.2, "widest_opening_with_one_missing_Å": 2.3, "face's_protons_left_in_the_cell": {"O–H": 3}, "energy_of_adding_the_first_eV": {"r²SCAN+rVV10": 0.23, "rev-vdW-DF2": 0.34, "optB88-vdW": 0.24, "HSE06-D3(BJ)": 0.04, "ωB97M-V": 0.19, "spread": "0.30 eV (130%)"}, "loss_by_heat": {"equation": "C₆H₆N* + H* → aniline", "doubts": ["Some of these results are doubtful; see the notes after them."], "reaction_energy_with_the_by_product_in_the_gas_eV": {"r²SCAN+rVV10": 1.11, "rev-vdW-DF2": 0.84, "optB88-vdW": 1.06, "HSE06-D3(BJ)": 1.26, "ωB97M-V": 1.13, "spread": "0.42 eV (38%)"}, "vibrations": "calculated and estimated", "log10_rate_per_molecule_per_second": {"r²SCAN+rVV10": [4.8, 7.6, 9.0], "rev-vdW-DF2": [6.7, 8.4, 9.4], "optB88-vdW": [4.2, 7.2, 9.0], "HSE06-D3(BJ)": [3.6, 6.8, 8.6], "ωB97M-V": [3.7, 6.9, 8.7], "spread": [3.1, 1.6, 0.8]}, "notes_on_the_results": {"doubts": ["A stretch of its way has no located saddle, and a higher one may lie there.", "Its top has no imaginary vibration among the atoms that were moved, so it's very flat, or needs more of the face to move.", "The layer is crowded, in that its weakest molecule gains 0.5 eV less than a lone one in r²SCAN+rVV10. Any one molecule's loss can relieve that, so a fast loss may only thin the layer."]}}, "loss_by_H₂": {"equation": "C₆H₆N* + H₂ → aniline + H*", "doubts": ["Some of these results are doubtful; see the notes after them."], "reaction_energy_with_the_by_product_in_the_gas_eV": {"r²SCAN+rVV10": 1.56, "rev-vdW-DF2": 1.39, "optB88-vdW": 1.67, "HSE06-D3(BJ)": 1.59, "ωB97M-V": 1.56, "spread": "0.28 eV (18%)"}, "vibrations": "calculated", "log10_rate_per_molecule_per_second": {"r²SCAN+rVV10": [-6.9, -4.4, -3.0], "rev-vdW-DF2": [-6.7, -4.5, -3.0], "optB88-vdW": [-7.7, -4.7, -3.2], "HSE06-D3(BJ)": [-6.9, -4.2, -2.8], "ωB97M-V": [-7.1, -4.7, -3.2], "spread": [1.0, 0.5, 0.4]}, "notes_on_the_results": {"doubts": ["A path with a saddle 0.15 eV lower was passed over, for its poorer product or its other stages.", "The layer is crowded, in that its weakest molecule gains 0.5 eV less than a lone one in r²SCAN+rVV10. Any one molecule's loss can relieve that, so a fast loss may only thin the layer."]}}, "notes_on_the_results": {"doubts": ["At 200 °C, with the inhibitor at 100 Pa and what it gives off at 0.1 Pa, this layer's free energy is about 1.2 eV a cell above that of the clean face, by r²SCAN+rVV10 and a lone molecule's thermal terms. So it would fill only with more of the inhibitor, or less of that gas."]}}}, "precursor_on_a_full_layer": {"Cu(100)": {"cell": "1.01 nm², with 116 atoms in the slab and its layer, 2×2 k-points and a cutoff of 540 eV", "not_searched": ["The products of scission of its Mo–Cl bond didn't keep their bonds as DFT relaxed them."], "whole_molecule": {"held_by": "no bond or hydrogen bond, going by distances", "shortest_distances_Å": {"its O to an inhibitor's C": 3.02}, "height_of_its_Mo_above_the_undisturbed_layer's_highest_heavy_atom_Å": 0.7, "bader_charge_of_the_bound_molecule_e": -0.2, "binding_energy_eV": {"r²SCAN+rVV10": -0.67, "rev-vdW-DF2": -0.56, "optB88-vdW": -0.77, "spread": "0.21 eV (31%)"}, "vibrations": "estimated", "desorption": {"log10_prefactor_per_second_at_400_C": 16.4, "log10_rate_constant_per_second": {"r²SCAN+rVV10": [11.3, 12.5, 13.2], "rev-vdW-DF2": [12.4, "at once", "at once"], "optB88-vdW": [10.4, 11.8, 12.6], "spread": [2.0, null, null]}}}}, "HfO₂": {"note": "These take the layer as given, though r²SCAN+rVV10 doesn't show it to stay at 250 or 400 or 550 °C.", "cell": "1.19 nm², with 160 atoms in the slab and its layer, 1×1 k-points and a cutoff of 540 eV", "doubts": ["Some of these results are doubtful; see the notes after them."], "not_searched": ["The clean face's reaction O–H* + MoO₂Cl₂ → O–MoOCl₂(OH)* wasn't searched here."], "whole_molecule": {"held_by": "hydrogen bonding of its O to an inhibitor's H", "shortest_distances_Å": {"its O to an inhibitor's H": 2.2}, "height_of_its_Mo_above_the_undisturbed_layer's_highest_heavy_atom_Å": -0.7, "bader_charge_of_the_bound_molecule_e": -0.09, "binding_energy_eV": {"r²SCAN+rVV10": -0.51, "rev-vdW-DF2": -0.35, "optB88-vdW": -0.58, "HSE06-D3(BJ)": -0.58, "spread": "0.23 eV (45%)"}, "vibrations": "estimated", "desorption": {"log10_rate_constant_per_second": {"r²SCAN+rVV10": [12.8, "at once", "at once"], "rev-vdW-DF2": ["at once", "at once", "at once"], "optB88-vdW": [12.2, "at once", "at once"], "HSE06-D3(BJ)": [12.2, "at once", "at once"]}}}, "fastest_reaction_by_r²SCAN+rVV10_at_400_C": {"doubts": ["Some of these results are doubtful; see the notes after them."], "sort": "exchange of its Cl with the face's O–H", "lengths_at_its_top_Å": {"O–H, parting": 1.41, "H–Cl, forming": 1.42, "Mo–O, forming": 1.82}, "reaction_energy_with_the_by_product_in_the_gas_eV": {"r²SCAN+rVV10": 0.06, "rev-vdW-DF2": 0.25, "optB88-vdW": 0.05, "HSE06-D3(BJ)": 0.14, "spread": "0.20 eV"}, "vibrations": "calculated and from the clean face and estimated", "log10_prefactor_per_second_at_400_C": 10.7, "notes_on_the_results": {"doubts": ["Its saddle wasn't followed down to the reactants and the products.", "In the learned potential its products didn't keep the equation's bonds while they lay together on the surface, so only their energy apart is given.", "Other bonds changed too, or an inhibitor was pushed up, and the energies include that."]}}, "other_reactions": [{"doubts": ["Some of these results are doubtful; see the notes after them."], "notes_on_the_results": {"doubts": ["At 400 °C its product mostly falls back.", "Its saddle wasn't followed down to the reactants and the products."]}}, {"doubts": ["Some of these results are doubtful; see the notes after them."], "r²SCAN+rVV10": {"reaction_energy_with_the_by_product_in_the_gas_eV": -0.16}, "notes_on_the_results": {"doubts": ["Its saddle wasn't followed down to the reactants and the products.", "Its saddle is so flat that the precursor's and the reacting atoms' vibrations show no unstable mode, so it may be only a shoulder.", "Other bonds changed too, or an inhibitor was pushed up, and the energies include that."]}}], "notes_on_the_results": {"doubts": ["D3's coefficients for Mo switch near these structures, by a step of about 0.15 eV for each such atom, so HSE06-D3(BJ)'s values are less sure."]}}}, "precursor_on_a_layer_with_one_molecule_missing": {"Cu(100)": {"cell": "1.01 nm², with 103 atoms in the slab and its layer, 2×2 k-points and a cutoff of 540 eV", "not_searched": ["No further reaction was searched, since in the learned potential the precursor reacts freely with the face itself."], "whole_molecule": {"held_by": "bonding of its Mo to an inhibitor's N, bonding of its O to the face's Cu, bonding of its Cl to the face's Cu, bonding of its Mo to the face's Cu and hydrogen bonding of its O to an inhibitor's H", "shortest_distances_Å": {"its O to the face's Cu": 1.93, "its Mo to an inhibitor's N": 2.12}, "height_of_its_Mo_above_the_undisturbed_layer's_highest_heavy_atom_Å": -2.8, "bader_charge_of_the_bound_molecule_e": -0.95, "binding_energy_eV": {"r²SCAN+rVV10": -2.47, "rev-vdW-DF2": -1.8, "optB88-vdW": -2.01, "spread": "0.67 eV (27%)"}, "vibrations": "estimated", "desorption": {"log10_prefactor_per_second_at_400_C": 17.5, "log10_rate_constant_per_second": {"r²SCAN+rVV10": [-5.6, -0.4, 2.8], "rev-vdW-DF2": [0.8, 4.6, 6.9], "optB88-vdW": [-1.1, 3.0, 5.7], "spread": [6.4, 5.0, 4.1]}}}, "fastest_reaction_by_r²SCAN+rVV10_at_400_C": {"equation": "MoO₂Cl₂ → MoO₂Cl* + Cl*", "doubts": ["Some of these results are doubtful; see the notes after them."], "sort": "scission of its Mo–Cl bond", "lengths_at_its_top_Å": {"Mo–Cl, parting": 3.52}, "reaction_energy_eV": {"r²SCAN+rVV10": -2.17, "rev-vdW-DF2": -1.54, "optB88-vdW": -1.65, "spread": "0.63 eV (29%)"}, "vibrations": "from the clean face and estimated", "log10_prefactor_per_second_at_400_C": 13.2, "notes_on_the_results": {"doubts": ["By r²SCAN+rVV10 at 400 °C its product mostly falls back, so its rate rests on the assumed further step, and would be higher if that is quicker, as when its parts move apart on the metal or one of them desorbs."]}}, "other_reactions": [{"equation": "MoO₂Cl₂ → its products* (Mo–Cl parted)", "doubts": ["Some of these results are doubtful; see the notes after them."], "r²SCAN+rVV10": {"reaction_energy_eV": -1.83}, "notes_on_the_results": {"doubts": ["No barrier was found.", "At 400 °C its product mostly falls back.", "That nothing hinders its way from the gas is the learned potential's finding alone."]}}]}, "HfO₂": {"note": "These take the layer as given, though r²SCAN+rVV10 doesn't show it to stay at 250 or 400 or 550 °C.", "cell": "1.19 nm², with 149 atoms in the slab and its layer, 1×1 k-points and a cutoff of 540 eV", "doubts": ["Some of these results are doubtful; see the notes after them."], "not_searched": ["The clean face's reaction O–H* + MoO₂Cl₂ → O–MoOCl₂(OH)* wasn't searched here.", "The products of scission of its Mo–Cl bond were only the bound precursor, with a bridging ligand."], "whole_molecule": {"held_by": "bonding of its Mo to the face's O, bonding of its O to the face's Hf and bonding of its Cl to the face's Hf", "shortest_distances_Å": {"its Mo to the face's O": 2.04, "its O to the face's Hf": 2.38}, "height_of_its_Mo_above_the_undisturbed_layer's_highest_heavy_atom_Å": -4.0, "bader_charge_of_the_bound_molecule_e": -0.22, "binding_energy_eV": {"r²SCAN+rVV10": -1.29, "rev-vdW-DF2": -0.87, "optB88-vdW": -1.14, "HSE06-D3(BJ)": -1.29, "spread": "0.42 eV (33%)"}, "vibrations": "estimated", "desorption": {"log10_prefactor_per_second_at_400_C": 18.3, "log10_rate_constant_per_second": {"r²SCAN+rVV10": [6.0, 8.7, 10.5], "rev-vdW-DF2": [10.0, 11.9, 13.0], "optB88-vdW": [7.4, 9.8, 11.4], "HSE06-D3(BJ)": [6.0, 8.8, 10.5], "spread": [4.0, 3.2, 2.5]}}}, "fastest_reaction_by_r²SCAN+rVV10_at_400_C": {"doubts": ["Some of these results are doubtful; see the notes after them."], "sort": "exchange of its Cl with the face's O–H", "lengths_at_its_top_Å": {"O–H, parting": 1.4, "H–Cl, forming": 1.44, "Mo–O, forming": 1.89}, "reaction_energy_with_the_by_product_in_the_gas_eV": {"r²SCAN+rVV10": -0.41, "rev-vdW-DF2": -0.22, "optB88-vdW": -0.4, "HSE06-D3(BJ)": -0.64, "spread": "0.42 eV (102%)"}, "vibrations": "calculated and from the clean face and estimated", "log10_prefactor_per_second_at_400_C": 13.2, "notes_on_the_results": {"doubts": ["Its own way in had a hump, which isn't counted, since in the learned potential another pose gets to the face more easily. No path between the two was searched.", "In DFT its products didn't keep the equation's bonds while they lay together on the surface, so only their energy apart is given.", "Other bonds changed too, or an inhibitor was pushed up, and the energies include that."]}}, "notes_on_the_results": {"doubts": ["Other bonds changed too, or an inhibitor was pushed up, and the energies include that.", "D3's coefficients for Mo switch near these structures, by a step of about 0.14 eV for each such atom, so HSE06-D3(BJ)'s values are less sure."]}}}, "comparison": {"about": "These are calculated steps on ideal slabs, and no forecast of whether or where a film grows, even where the methods agree. A rule that we built on such steps called 22 of 50 published cases of selective deposition rightly (44%), where always saying “no selectivity” gets 25. What follows comes from the same states as the rates above. The precursor's uptake is how often an empty site gains it for at least a second. Where the bound molecule stays that long, every collision is assumed to count, less any that a calculated saddle before that state turns back. Otherwise it's the collisions times the chance of its likeliest reaction that leaves its central atom there. It has a range where a product can fall back or carry that atom off, or where the whole molecule, if it ignored its neighbours, would fill most sites but leaves within a second, as the further step that uses that state up takes a second or no time. Where r²SCAN+rVV10 has a by-product leave within that second, its calculated exit is the further step, and gives no range. By our own criterion the inhibitor stays where a lone molecule takes the layer's form within 100 s at 100 Pa, and then can't return to the gas within a second. A form that loses an H to a metal, or an acidic one to a bare metallic nitride's N or a metal's adsorbed O (whose hop to the metal is assumed), stays instead unless it's over 0.2 eV uphill in free energy, with that H adsorbed or gone as H₂ at 0.1 Pa, and always where we lack the H's energy. The layer is then taken to be complete, unless heat removes one of its molecules, or takes one over the top of a scission on a metal (other than a β hydrogen's), within a second, which may only thin it, and the precursor then has no rate. Nor has it where a form that wouldn't last crosses such a top, or loses one of two fragments other than H, sooner than it returns to the gas. Otherwise, where no form stays the surface is taken to be clean, though a few molecules may still break there, and where only another form does, whose layer wasn't calculated, the precursor has no rate. A layer is full by our own cut-off on what a further molecule gains, and a missing molecule's site is as it was before the inhibitor came. Further bonds, cross-links and reactions of a molecule's leftover ligands are left out, and only a few sorts of loss were searched. A form that has given off a by-product is assumed not to return, though on a hydroxylated oxide it might, by taking a neighbouring OH's proton.", "the_inhibitor's_fate": {"Cu(100)": {"note": "These leave out its decomposition, which has no calculated rate.", "r²SCAN+rVV10": ["stays unless it decomposes", "stays unless it decomposes", "stays but may not fill its layer"], "rev-vdW-DF2": ["stays unless it decomposes", "doesn't stay", "doesn't stay"], "optB88-vdW": ["stays unless it decomposes", "doesn't stay", "doesn't stay"]}, "HfO₂": {"r²SCAN+rVV10": ["thins or decomposes", "thins or decomposes", "thins or decomposes"], "rev-vdW-DF2": ["thins or decomposes", "thins or decomposes", "thins or decomposes"], "optB88-vdW": ["thins or decomposes", "thins or decomposes", "thins or decomposes"], "HSE06-D3(BJ)": ["thins or decomposes", "thins or decomposes", "thins or decomposes"], "ωB97M-V": ["thins or decomposes", "thins or decomposes", "thins or decomposes"]}}, "log10_of_the_precursor's_uptake_on_Cu(100)_over_that_on_HfO₂": {"without the inhibitor": {"r²SCAN+rVV10": [0.0, -0.1, "-2.6 to 0.0"], "rev-vdW-DF2": ["-1.9 to 0.0", "-5.2 to 0.0", "-7.1 to 0.1"], "optB88-vdW": ["-1.7 to 0.0", "-5.0 to 0.0", "-7.0 to 0.0"], "spread": [5.1, 4.5]}}, "at_400_C": {"the inhibitor": "By r²SCAN+rVV10, on Cu(100) the inhibitor stays unless it decomposes, and on HfO₂ it thins or decomposes. On Cu(100) the layer's form lasts only if the H that it loses is carried off. On Cu(100) no rate is given for the layer's loss by heat or H₂. On HfO₂ heat removes a better-held molecule of the layer in very roughly 10^-8 s (C₆H₆N* + H* → aniline, +1.1 eV). What that leaves can differ from the calculated gap. By rev-vdW-DF2 and optB88-vdW, on Cu(100) it doesn't stay.", "without the inhibitor": "By r²SCAN+rVV10, on Cu(100) the precursor is taken up by reacting (MoO₂Cl₂ → MoO₂Cl* + Cl* (one of its paths)), at very roughly 10^4 s⁻¹. On Cu(100) that uptake is an empty site's, but most sites hold the whole molecule, and so react at about 10^3 s⁻¹. On Cu(100) the top is approximate, so the rate is rough. On Cu(100) part of that reaction's way has no calculated top, so the rate may be too high. On HfO₂ the precursor is taken up by reacting (O–H* + MoO₂Cl₂ → O–MoO₂Cl* + HCl), at very roughly 10^4 s⁻¹. On HfO₂ the top is approximate, so the rate is rough. Its calculated uptake is within tenfold on the two by r²SCAN+rVV10, but left undecided between the two by rev-vdW-DF2 and optB88-vdW. It's over 1 s⁻¹ on both by r²SCAN+rVV10."}}}